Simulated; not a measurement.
{"formula": "CaCu2O4", "space_group": "I4_1/a", "property": "lattice thermal conductivity", "of": {"temperature_K": 300}, "method": {"name": "the phonons' Boltzmann equation with three-phonon, four-phonon and isotope scattering, and wave-like tunnelling between branches, on forces from r²SCAN", "program": "The DFT code, phono3py 4.13 and FourPhonon 1.3, with our own scripts for the force constants", "known_error": "In our test of r²SCAN near 300 K on 44 crystals that are bonded in three dimensions, it lay typically 13% above single crystals' measured values and 50% above polycrystals', and one in ten was off by a factor of 2."}, "notes": ["The crystal is taken as perfectly ordered, and any mixing of its elements on one kind of site, as in a solid solution, would usually lower the conductivity, and greatly if their masses differ widely.", "The conductivity is a mean over directions, for the perfect lattice as it is at 0 K, whether or not that survives to this temperature.", "The force constants were fitted to the forces in 100 randomly displaced supercells, with Born charges found by perturbation theory with r²SCAN.", "The strongest bonds set the cubic forces' share, which says little of a loosely held atom.", "The carriers' medians are weighted by the heat that each mode carries, and that of the free path needn't be the product of the other two. These medians follow whichever modes still carry the heat, so more scattering can raise them.", "Branches are counted from the lowest at each wavevector.", "The phonons' mesh has 490 wavevectors, and a listed mode's share of the heat is that of all its equivalent wavevectors together. The modes nearest Γ also stand for the longer waves that the mesh misses, so their shares, and those of the lowest frequencies, depend on the mesh.", "Tunnelling between branches is in the conductivity, and is left out of the shares of the heat and of the medians.", "The grains' walls are taken to scatter every phonon. The values by axis within one grain have the bulk crystal's tunnelling.", "Wavevectors q are in the reciprocal axes of the conventional cell.", "The remaining notes are on the crystal's structure and ground state.", "In our tests on oxides and fluorides of Cu or Ag that is beyond divalent, the gap in r²SCAN was typically 45 to 65% narrower than HSE06's, which may itself be too wide."], "caution": "The crystal's structure or ground state is in some doubt; see the notes after the results.", "structure": {"origin_choice": 2, "cell": {"a": 5.706, "c": 9.391}, "sites": [["Ca", "4a", 0, 0.25, 0.125], ["Cu", "8d", 0, 0, 0.5], ["O", "16f", 0.1423, 0.0246, 0.3257]], "relaxed_in": "r²SCAN", "starting_structure": "a calculated one from the Materials Project"}, "values": {"conductivity_W_per_m_K": 17, "conductivity_by_axis_W_per_m_K": {"a": 15, "b": 15, "c": 20}, "isotopically_pure_conductivity_W_per_m_K": 17, "conductivity_in_100_nm_grains_W_per_m_K": 9.7, "conductivity_by_axis_within_one_100_nm_grain_W_per_m_K": {"a": 8.7, "b": 8.7, "c": 12}, "frequency_below_which_heat_is_carried_in_100_nm_grains_cm-1": {"50%": 103, "90%": 212}, "percent_of_heat_by_the_lowest_three_branches_in_100_nm_grains": 70, "lattice_thermal_diffusivity_mm2_per_s": 5.8, "isochoric_heat_capacity_MJ_per_m3_K": 2.86, "heat_carriers": {"median_free_path_nm": 60, "median_speed_km_per_s": 3.6, "median_lifetime_ps": 16, "percent_of_heat_capacity_that_carries_half_the_heat": 1.3}, "frequency_below_which_heat_is_carried_cm-1": {"50%": 78, "90%": 173}, "percent_of_heat_by_frequency_cm-1": {"0 to 25": 3, "25 to 50": 21, "50 to 75": 20, "75 to 100": 20, "100 to 125": 14, "125 to 150": 8, "150 to 175": 4, "175 to 200": 3, "200 to 225": 2, "225 to 250": 1, "over 250": 4}, "percent_of_heat_by_branch": {"1": 35, "2": 24, "3": 22, "4": 4, "5": 3, "6": 2, "7 to 42": 10}, "modes_that_carry_the_most_heat": [{"branch": 2, "at": "q = (1/7, 0, 0)", "equivalent_wavevectors": 4, "frequency_cm-1": 30, "speed_km_per_s": 3.6, "lifetime_ps": 130, "percent_of_heat": 4.4}, {"branch": 3, "at": "q = (1/7, 0, 1/5)", "equivalent_wavevectors": 8, "frequency_cm-1": 75, "speed_km_per_s": 7.1, "lifetime_ps": 20, "percent_of_heat": 4.3}, {"branch": 3, "at": "q = (1/7, 0, 0)", "equivalent_wavevectors": 4, "frequency_cm-1": 51, "speed_km_per_s": 6.0, "lifetime_ps": 32, "percent_of_heat": 3.1}, {"branch": 1, "at": "q = (1/7, 0, 1/5)", "equivalent_wavevectors": 8, "frequency_cm-1": 34, "speed_km_per_s": 3.6, "lifetime_ps": 53, "percent_of_heat": 2.9}, {"branch": 1, "at": "q = (1/7, 1/7, 1/5)", "equivalent_wavevectors": 8, "frequency_cm-1": 45, "speed_km_per_s": 3.8, "lifetime_ps": 47, "percent_of_heat": 2.6}, {"branch": 1, "at": "q = (1/7, 0, 0)", "equivalent_wavevectors": 4, "frequency_cm-1": 23, "speed_km_per_s": 3.9, "lifetime_ps": 63, "percent_of_heat": 2.5}, {"branch": 3, "at": "q = (1/7, 1/7, 1/5)", "equivalent_wavevectors": 8, "frequency_cm-1": 88, "speed_km_per_s": 6.5, "lifetime_ps": 14, "percent_of_heat": 2.3}, {"branch": 2, "at": "q = (0, 0, 1/5)", "equivalent_wavevectors": 2, "frequency_cm-1": 26, "speed_km_per_s": 3.6, "lifetime_ps": 160, "percent_of_heat": 2.1}], "heat_capacity_weighted_anharmonic_linewidth_percent_of_frequency": 0.96, "cubic_forces_at_classical_thermal_displacements_percent_of_harmonic": 15, "four_phonon_percent_of_heat_carrying_phonons_scattering": 4, "tunnelling_percent_of_conductivity": 2}, "ground_state": {"method": "r²SCAN", "program": "dft", "energy_above_hull_meV_per_atom": 0, "magnetic_order": "none"}, "notes_on_the_results": {"notes": ["The conductivity would be 4% higher without four-phonon scattering, and unchanged in the relaxation-time approximation.", "Our own correction for the longest sound waves, which phono3py's mesh samples poorly, gives 13% of the conductivity.", "Tunnelling isn't calculated again for the mean values without four-phonon scattering, with one isotope of each element and in grains, but is held at 0.33 W/(m K).", "By the fitted force constants, the lowest optical mode at Γ is 172 cm⁻¹, moving the atoms mostly perpendicular to c, with 67% of its kinetic energy on Cu, 20% on O and 12% on Ca; and the lowest mode of the waves that double the cell, at q = (1/2, 0, 1/2), is 100 cm⁻¹, moving the atoms mostly perpendicular to c, with 37% of its kinetic energy on Cu, 35% on O and 28% on Ca.", "A separate calculation of its harmonic spectrum, by frozen waves, found no imaginary mode at its own wavevectors.", "The remaining notes are on the crystal's structure and ground state.", "Learned potentials relaxed some other structures of this formula and put them higher, and DFT didn't calculate them, so one may still be lower."]}, "run_times": {"this_property": ["Drawing of randomly displaced supercells: 2 s on 4 vCPUs (Intel Xeon).", "r²SCAN single point, 94 runs: from 9 s (70 atoms, 2×2×2 k-mesh) to 25 s (70 atoms, 12 k-points) on 16 vCPUs, summing to 25 min.", "r²SCAN single point, 10 runs (42 atoms, 12 k-points): 25 to 79 s each on 4 vCPUs, summing to 10 min.", "r²SCAN DFPT permittivity and Born charges with their ground state (14 atoms, 144 k-points, further k-points of its own for the field's response): 11 s on 16 vCPUs (AMD EPYC).", "phono3py and FourPhonon, phonon Boltzmann transport with three-phonon scattering and randomly sampled four-phonon processes, after a fit of force constants to given forces (14 atoms, 490 three-phonon q-points): 4.9 min on 16 vCPUs (AMD EPYC).", "Together these used 8.8 vCPU-hours."]}}